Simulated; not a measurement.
{"formula": "Gd3FeO6", "space_group": "Cmc2_1", "property": "infrared spectrum", "method": {"name": "r²SCAN+U (U = 2.5 eV on Fe), from the harmonic vibrations at Γ and the Born charges, with those charges from Berry phases, and with the electronic permittivity in HSE06", "program": "dft", "known_error": "In our tests of r²SCAN on 200 measured infrared and Raman lines of 41 crystals, half of the frequencies were within 1.6% and nine in ten within 7%, soft ones worst, but no intensity was compared with a measurement; none of those tests was on a magnet."}, "notes": ["By symmetry, the optical modes are 13A2, seen in Raman spectra alone; and 16A1 + 12B1 + 16B2, seen in both Raman and infrared spectra.", "Only a few kinds of bond are examined in naming a mode's motion, so it may also stretch others.", "The magnetic order has less symmetry than the atoms, and the modes are averaged over its domains, so any splitting that it causes is left out.", "The lines are at their harmonic, transverse frequencies. Stability away from Γ wasn't calculated. Intensities are areas, averaged over directions and for a mole of the formula as it's written. A relative one has the largest as 100, and is null where symmetry forbids the line. Brackets give the direction of the field that is absorbed. Only the main shares of the kinetic energy are given.", "The remaining notes are on the crystal's structure and ground state.", "In our tests on oxides, the gap in r²SCAN with a U missed measured ones by 0.5 eV on average, and was about as often too wide as too narrow.", "r²SCAN+U can choose the wrong magnetic order, or give one to a crystal that really has none."], "caution": "Some of these results are doubtful; see the notes after them.", "values": {"infrared_active_lines": 44, "strongest_line_cm-1": 301, "its_intensity_km_per_mol": 1272, "total_intensity_km_per_mol": 7818, "highest_polar_longitudinal_frequency_cm-1": 671, "lines": [{"frequency_cm-1": 74, "symmetry": "A2", "relative_intensity": null, "raman_active": true, "kinetic_energy": "Gd 85%"}, {"frequency_cm-1": 96, "symmetry": "B1 (∥ a)", "relative_intensity": 0, "raman_active": true, "kinetic_energy": "Gd 96%"}, {"frequency_cm-1": 106, "symmetry": "B1 (∥ a)", "relative_intensity": 0, "raman_active": true, "kinetic_energy": "Gd 93%"}, {"frequency_cm-1": 110, "symmetry": "B2 (∥ b)", "relative_intensity": 1, "raman_active": true, "kinetic_energy": "Gd 95%"}, {"frequency_cm-1": 112, "symmetry": "A1 (∥ c)", "relative_intensity": 0, "raman_active": true, "kinetic_energy": "Gd 94%"}, {"frequency_cm-1": 112, "symmetry": "A2", "relative_intensity": null, "raman_active": true, "kinetic_energy": "Gd 96%"}, {"frequency_cm-1": 123, "symmetry": "A1 (∥ c)", "relative_intensity": 0, "raman_active": true, "kinetic_energy": "Gd 67%, Fe 25%"}, {"frequency_cm-1": 125, "symmetry": "A1 (∥ c)", "relative_intensity": 0, "raman_active": true, "kinetic_energy": "Gd 89%"}, {"frequency_cm-1": 128, "symmetry": "A2", "relative_intensity": null, "raman_active": true, "kinetic_energy": "Gd 89%"}, {"frequency_cm-1": 132, "symmetry": "B2 (∥ b)", "relative_intensity": 0, "raman_active": true, "kinetic_energy": "Gd 96%"}, {"frequency_cm-1": 140, "symmetry": "A2", "relative_intensity": null, "raman_active": true, "kinetic_energy": "Gd 82%"}, {"frequency_cm-1": 160, "symmetry": "B2 (∥ b)", "relative_intensity": 0, "raman_active": true, "kinetic_energy": "Gd 57%, Fe 28%"}, {"frequency_cm-1": 163, "symmetry": "B1 (∥ a)", "relative_intensity": 18, "raman_active": true, "kinetic_energy": "Fe 38%, Gd 38%, O 24%", "motion": "shifts FeO₄ groups"}, {"frequency_cm-1": 168, "symmetry": "A2", "relative_intensity": null, "raman_active": true, "kinetic_energy": "Fe 44%, Gd 29%, O 27%"}, {"frequency_cm-1": 171, "symmetry": "A1 (∥ c)", "relative_intensity": 21, "raman_active": true, "kinetic_energy": "O 66%, Gd 18%, Fe 16%", "motion": "stretches Gd–O"}, {"frequency_cm-1": 177, "symmetry": "B2 (∥ b)", "relative_intensity": 4, "raman_active": true, "kinetic_energy": "Gd 92%"}, {"frequency_cm-1": 183, "symmetry": "A1 (∥ c)", "relative_intensity": 3, "raman_active": true, "kinetic_energy": "Gd 41%, Fe 33%, O 26%"}, {"frequency_cm-1": 190, "symmetry": "B2 (∥ b)", "relative_intensity": 19, "raman_active": true, "kinetic_energy": "Fe 55%, Gd 26%, O 19%", "motion": "shifts FeO₄ groups"}, {"frequency_cm-1": 209, "symmetry": "B1 (∥ a)", "relative_intensity": 5, "raman_active": true, "kinetic_energy": "Gd 77%"}, {"frequency_cm-1": 218, "symmetry": "A1 (∥ c)", "relative_intensity": 2, "raman_active": true, "kinetic_energy": "Gd 81%"}, {"frequency_cm-1": 231, "symmetry": "A2", "relative_intensity": null, "raman_active": true, "kinetic_energy": "O 90%", "motion": "turns FeO₄ groups"}, {"frequency_cm-1": 235, "symmetry": "B1 (∥ a)", "relative_intensity": 3, "raman_active": true, "kinetic_energy": "O 96%", "motion": "turns FeO₄ groups"}, {"frequency_cm-1": 240, "symmetry": "B2 (∥ b)", "relative_intensity": 0, "raman_active": true, "kinetic_energy": "Gd 44%, Fe 30%, O 26%"}, {"frequency_cm-1": 241, "symmetry": "A1 (∥ c)", "relative_intensity": 1, "raman_active": true, "kinetic_energy": "O 54%, Fe 29%, Gd 17%"}, {"frequency_cm-1": 280, "symmetry": "A2", "relative_intensity": null, "raman_active": true, "kinetic_energy": "O 92%", "motion": "turns FeO₄ groups"}, {"frequency_cm-1": 291, "symmetry": "A1 (∥ c)", "relative_intensity": 21, "raman_active": true, "kinetic_energy": "O 89%", "motion": "stretches Gd–O"}, {"frequency_cm-1": 293, "symmetry": "B1 (∥ a)", "relative_intensity": 96, "raman_active": true, "kinetic_energy": "O 81%", "motion": "stretches Gd–O"}, {"frequency_cm-1": 301, "symmetry": "B2 (∥ b)", "relative_intensity": 100, "raman_active": true, "kinetic_energy": "O 83%", "motion": "bends FeO₄ groups"}, {"frequency_cm-1": 316, "symmetry": "B1 (∥ a)", "relative_intensity": 2, "raman_active": true, "kinetic_energy": "O 97%", "motion": "stretches Gd–O"}, {"frequency_cm-1": 330, "symmetry": "A1 (∥ c)", "relative_intensity": 26, "raman_active": true, "kinetic_energy": "O 95%", "motion": "stretches Gd–O"}, {"frequency_cm-1": 331, "symmetry": "B2 (∥ b)", "relative_intensity": 21, "raman_active": true, "kinetic_energy": "O 93%", "motion": "bends FeO₄ groups"}, {"frequency_cm-1": 331, "symmetry": "A2", "relative_intensity": null, "raman_active": true, "kinetic_energy": "O 95%", "motion": "bends FeO₄ groups"}, {"frequency_cm-1": 337, "symmetry": "B1 (∥ a)", "relative_intensity": 3, "raman_active": true, "kinetic_energy": "O 97%", "motion": "stretches Gd–O"}, {"frequency_cm-1": 338, "symmetry": "A1 (∥ c)", "relative_intensity": 61, "raman_active": true, "kinetic_energy": "O 91%", "motion": "stretches Gd–O"}, {"frequency_cm-1": 340, "symmetry": "B2 (∥ b)", "relative_intensity": 1, "raman_active": true, "kinetic_energy": "O 98%", "motion": "turns FeO₄ groups"}, {"frequency_cm-1": 350, "symmetry": "B1 (∥ a)", "relative_intensity": 18, "raman_active": true, "kinetic_energy": "O 98%", "motion": "turns FeO₄ groups"}, {"frequency_cm-1": 355, "symmetry": "A2", "relative_intensity": null, "raman_active": true, "kinetic_energy": "O 98%", "motion": "stretches Gd–O"}, {"frequency_cm-1": 372, "symmetry": "A2", "relative_intensity": null, "raman_active": true, "kinetic_energy": "O 93%", "motion": "stretches Gd–O"}, {"frequency_cm-1": 388, "symmetry": "A2", "relative_intensity": null, "raman_active": true, "kinetic_energy": "O 99%", "motion": "stretches Gd–O"}, {"frequency_cm-1": 389, "symmetry": "A1 (∥ c)", "relative_intensity": 0, "raman_active": true, "kinetic_energy": "O 90%", "motion": "stretches Gd–O"}, {"frequency_cm-1": 394, "symmetry": "A1 (∥ c)", "relative_intensity": 43, "raman_active": true, "kinetic_energy": "O 87%", "motion": "stretches Gd–O"}, {"frequency_cm-1": 397, "symmetry": "B1 (∥ a)", "relative_intensity": 10, "raman_active": true, "kinetic_energy": "O 97%", "motion": "stretches Gd–O"}, {"frequency_cm-1": 413, "symmetry": "B2 (∥ b)", "relative_intensity": 3, "raman_active": true, "kinetic_energy": "O 94%", "motion": "stretches Gd–O"}, {"frequency_cm-1": 429, "symmetry": "B2 (∥ b)", "relative_intensity": 4, "raman_active": true, "kinetic_energy": "O 90%", "motion": "stretches Gd–O"}, {"frequency_cm-1": 480, "symmetry": "B1 (∥ a)", "relative_intensity": 0, "raman_active": true, "kinetic_energy": "O 87%", "motion": "stretches Gd–O"}, {"frequency_cm-1": 506, "symmetry": "B2 (∥ b)", "relative_intensity": 4, "raman_active": true, "kinetic_energy": "O 97%", "motion": "stretches Gd–O"}, {"frequency_cm-1": 525, "symmetry": "A1 (∥ c)", "relative_intensity": 0, "raman_active": true, "kinetic_energy": "O 91%", "motion": "stretches Gd–O"}, {"frequency_cm-1": 534, "symmetry": "A2", "relative_intensity": null, "raman_active": true, "kinetic_energy": "O 94%", "motion": "stretches Gd–O"}, {"frequency_cm-1": 540, "symmetry": "B2 (∥ b)", "relative_intensity": 31, "raman_active": true, "kinetic_energy": "O 82%, Fe 17%", "motion": "stretches Fe–O antisymmetrically"}, {"frequency_cm-1": 543, "symmetry": "B2 (∥ b)", "relative_intensity": 3, "raman_active": true, "kinetic_energy": "O 86%", "motion": "stretches Fe–O antisymmetrically"}, {"frequency_cm-1": 548, "symmetry": "A1 (∥ c)", "relative_intensity": 17, "raman_active": true, "kinetic_energy": "O 83%, Fe 16%", "motion": "stretches Fe–O antisymmetrically"}, {"frequency_cm-1": 564, "symmetry": "B1 (∥ a)", "relative_intensity": 39, "raman_active": true, "kinetic_energy": "O 92%", "motion": "stretches Fe–O antisymmetrically"}, {"frequency_cm-1": 581, "symmetry": "A1 (∥ c)", "relative_intensity": 30, "raman_active": true, "kinetic_energy": "O 85%", "motion": "stretches Fe–O antisymmetrically"}, {"frequency_cm-1": 593, "symmetry": "A2", "relative_intensity": null, "raman_active": true, "kinetic_energy": "O 88%"}, {"frequency_cm-1": 611, "symmetry": "B2 (∥ b)", "relative_intensity": 0, "raman_active": true, "kinetic_energy": "O 97%", "motion": "stretches Gd–O"}, {"frequency_cm-1": 629, "symmetry": "A1 (∥ c)", "relative_intensity": 0, "raman_active": true, "kinetic_energy": "O 98%", "motion": "stretches Fe–O symmetrically"}, {"frequency_cm-1": 656, "symmetry": "B2 (∥ b)", "relative_intensity": 0, "raman_active": true, "kinetic_energy": "O 95%", "motion": "stretches Fe–O"}]}, "structure": {"cell": {"a": 8.974, "b": 11.26, "c": 5.505}, "sites": [["Gd", "4a", 0, 0.1031, 0], ["Gd", "8b", 0.1927, 0.3943, 0.0451], ["Fe", "4a", 0, 0.3081, 0.5762], ["O", "4a", 0, 0.284, 0.2372], ["O", "4a", 0, 0.4605, 0.7251], ["O", "8b", 0.1571, 0.2372, 0.7536], ["O", "8b", 0.1603, 0.0152, 0.2734]], "relaxed_in": "r²SCAN+U (U = 2.5 eV on Fe)", "starting_structure": "a calculated one from the Materials Project"}, "ground_state": {"method": "r²SCAN+U", "program": "dft", "energy_above_hull_meV_per_atom": 9, "magnetic_order": "ferrimagnetic", "kind_of_order_is_decided_in_this_method": false}, "notes_on_the_results": {"notes": ["Those differ slightly, which adds to the error of any difference between the runs, and can by itself fail a check.", "The field's k-mesh was a little too coarse. So HSE06's response is corrected by half of the change that PBEsol+U shows from that mesh to a converged one, since HSE06's electronic permittivity changed by about that share in our tests. Uncorrected, the mean electronic permittivity is 4.01. In our tests HSE06's electronic permittivity was 5% below the measured one in MnO, and 7 to 25% below PBEsol+U's in four oxides.", "The second strongest line, at 293 cm⁻¹, is 96% as strong as the strongest, so a small error could make them change places.", "The Born charges, as means over directions and each element's atoms, are 3.93 for Gd, 2.69 for Fe and −2.41 for O. A line's dipole needn't follow from the mean Born charges, since their principal values run from −3.20 to −1.86 for O.", "The remaining notes are on the crystal's structure and ground state.", "The magnetic order is undecided, since the lowest states are too close to rank with confidence.", "The gap depends on the order: in r²SCAN+U and on the same k-points, another state, with opposed spins and no net moment, has a gap that is 0.09 eV wider."]}, "run_times": {"this_property": ["r²SCAN+U finite-difference Γ-point phonons with their ground state (20 atoms, 30 k-points, spin-polarised): 18 min on 16 vCPUs (Intel Xeon).", "r²SCAN+U single point with Berry-phase polarisation, 69 runs (20 atoms, 4×4×4 k-mesh, spin-polarised): 24 to 74 s each on 16 vCPUs, summing to 47 min.", "HSE06 single point (20 atoms, 8 k-points, spin-polarised): 38 s on 16 vCPUs (Intel Xeon).", "HSE06 DFPT permittivity and Born charges with their ground state (20 atoms, 8 k-points, spin-polarised): 16 min on 16 vCPUs (Intel Xeon).", "PBEsol+U single point (20 atoms, 30 k-points, spin-polarised): 49 s on 4 vCPUs (Intel Xeon Platinum 8488C).", "PBEsol+U single point (20 atoms, 147 k-points, spin-polarised): 28 s on 16 vCPUs (Intel Xeon).", "PBEsol+U single point with band energies, 3 runs (20 atoms, 147 k-points, spin-polarised): from 37 s (bands at 17 k-points) to 82 s (bands at 79 k-points) on 16 vCPUs (Intel Xeon), summing to 2.7 min.", "PBEsol+U DFPT permittivity and Born charges with their ground state (20 atoms, 8 k-points, spin-polarised): 1.8 min on 16 vCPUs (Intel Xeon).", "PBEsol+U DFPT permittivity and Born charges with their ground state (20 atoms, 54 k-points, further k-points of its own for the field's response, spin-polarised): 2.4 min on 16 vCPUs (Intel Xeon).", "Together these used 24 vCPU-hours."]}}